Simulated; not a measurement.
{"material": "amorphous Y₀.₈Si₀.₂O₁.₃₇N₀.₁₅ on GaN", "family": "amorphous insulators on GaN and silicon carbide", "design": {"channel": "GaN", "host": "Y", "guest": "Si", "share": 0.2, "nitrogen": 0.1}, "what": "one periodic stack of amorphous Y₀.₈Si₀.₂O₁.₃₇N₀.₁₅ and GaN(0001), with two interfaces", "formula": "Ga120Y36H18N128O69Si9", "method": "Quenched from the melt with the learned potential PET-MAD, and partly relaxed in r²SCAN with the channel's inner planes held. The barriers use this stack's line-up, HSE06 edges for the channel, and dielectric-dependent PBE0 edges for the vibrating glass. The channel is two mirrored halves, whose backs are capped with hydrogen and face each other across a gap.", "check_against_measurements": {"summary": "Barriers for holes were compared with 18 photoemission values from three groups, mostly of simple oxides on GaN. A change of insulator within one group's values was 0.63 eV off, against 1.03 eV for predicting no change, but among the metal oxides alone it was hardly better than predicting no change. Barriers for electrons failed the same check (1.6 eV off, no better than no change), and oxynitrides, the interface's own dipole and the other properties are unchecked.", "properties": {"barrier for holes": {"bar": "missed, with an error in a change of 0.63 eV, where 0.5 was allowed and predicting no change gives 1.03", "least_change_taken_as_resolved": "0.65 eV"}}, "failed": {"barrier for electrons": "an error in a change of 1.63 eV, against a bar of 0.50 and 1.60 for predicting no change"}}, "known_limit": "Against 12 measured cases on GaN and SiC, ten of this method's conduction edges were within about 0.8 eV, as often high as low. MgO's was about 3 eV too low, and that of an oxide of Al and Ti 1.5 eV too high. So a change in the barrier for electrons between insulators was no better than predicting none.", "caveats": ["By our own rule, a cell is partly crystallised if its cations' strongest Bragg peak is over half a perfect crystal's. Glassy ones have 0.15 to 0.4 of it, and some lie between.", "The hybrid's gaps of these glasses can miss those of real films by about 2 eV either way. Silica's is 9.9 eV against a measured 8.9 (Afanas'ev and Stesmans, 2000), and MgO's barriers on GaN are 2.3 eV for holes and 0.1 for electrons, against a measured 1.2 and 2.8 (Supardan and colleagues, 2019)."], "quench_ps": 13.8, "partly_crystallised": false, "strongest_bragg_peak_of_the_cations": 0.205, "barriers_ev": {"electrons": 2.415, "holes": -0.322}, "r2scan_gap_at_one_k_point_ev": 1.334, "largest_force_left_ev_angstrom": 1.816, "structure_from_learned_potential": {"lattice_angstrom": [[9.567, 5.524, 0.0], [-9.567, 5.524, 0.0], [0.0, 0.0, 47.225]], "sites_fractional": [["Ga", 0.0019, 0.4989, 0.5951], ["Ga", 0.168, 0.8345, 0.594], ["Ga", 0.9992, 0.9997, 0.5869], ["Ga", 0.1722, 0.3374, 0.5927], ["Ga", 0.3368, 0.6653, 0.5928], ["Ga", 0.34, 0.1714, 0.5936], ["Ga", 0.5072, 0.5028, 0.5921], ["Ga", 0.6662, 0.8347, 0.5951], ["Ga", 0.5032, 0.0072, 0.5947], ["Ga", 0.6725, 0.3373, 0.5931], ["Ga", 0.8344, 0.6635, 0.5952], ["Ga", 0.8347, 0.1644, 0.5948], ["N", 0.1693, 0.6676, 0.5813], ["N", 0.3339, 0.0008, 0.5808], ["N", 0.1694, 0.1671, 0.5811], ["N", 0.3379, 0.5011, 0.5789], ["N", 0.5001, 0.8377, 0.5815], ["N", 0.5053, 0.3364, 0.5793], ["N", 0.6724, 0.6716, 0.5805], ["N", 0.8326, 0.9982, 0.5795], ["N", 0.6709, 0.1687, 0.5804], ["N", 0.8382, 0.5015, 0.5801], ["N", 0.0006, 0.8327, 0.5807], ["N", 0.0025, 0.332, 0.5808], ["Ga", 0.1667, 0.6661, 0.5394], ["Ga", 0.3338, 0.9999, 0.5392], ["Ga", 0.1688, 0.1684, 0.5383], ["Ga", 0.3342, 0.5005, 0.5382], ["Ga", 0.5001, 0.8343, 0.5395], ["Ga", 0.5013, 0.3341, 0.5385], ["Ga", 0.6678, 0.6678, 0.5393], ["Ga", 0.8313, 0.9997, 0.5382], ["Ga", 0.6672, 0.167, 0.5392], ["Ga", 0.8339, 0.4999, 0.5391], ["Ga", 0.9997, 0.8311, 0.5385], ["Ga", 0.9997, 0.3332, 0.5394], ["N", 0.0, 0.5, 0.5256], ["N", 0.1667, 0.8333, 0.5256], ["N", 0.0, 0.0, 0.5256], ["N", 0.1667, 0.3333, 0.5256], ["N", 0.3333, 0.6667, 0.5256], ["N", 0.3333, 0.1667, 0.5256], ["N", 0.5, 0.5, 0.5256], ["N", 0.6667, 0.8333, 0.5256], ["N", 0.5, 0.0, 0.5256], ["N", 0.6667, 0.3333, 0.5256], ["N", 0.8333, 0.6667, 0.5256], ["N", 0.8333, 0.1667, 0.5256], ["Ga", 0.0, 0.5, 0.4841], ["Ga", 0.1667, 0.8333, 0.4841], ["Ga", 0.0, 0.0, 0.4841], ["Ga", 0.1667, 0.3333, 0.4841], ["Ga", 0.3333, 0.6667, 0.4841], ["Ga", 0.3333, 0.1667, 0.4841], ["Ga", 0.5, 0.5, 0.4841], ["Ga", 0.6667, 0.8333, 0.4841], ["Ga", 0.5, 0.0, 0.4841], ["Ga", 0.6667, 0.3333, 0.4841], ["Ga", 0.8333, 0.6667, 0.4841], ["Ga", 0.8333, 0.1667, 0.4841], ["N", 0.1667, 0.6667, 0.4706], ["N", 0.3333, 1.0, 0.4706], ["N", 0.1667, 0.1667, 0.4706], ["N", 0.3333, 0.5, 0.4706], ["N", 0.5, 0.8333, 0.4706], ["N", 0.5, 0.3333, 0.4706], ["N", 0.6667, 0.6667, 0.4706], ["N", 0.8333, 1.0, 0.4706], ["N", 0.6667, 0.1667, 0.4706], ["N", 0.8333, 0.5, 0.4706], ["N", 0.0, 0.8333, 0.4706], ["N", 1.0, 0.3333, 0.4706], ["Ga", 0.1667, 0.6667, 0.4291], ["Ga", 0.3333, 1.0, 0.4291], ["Ga", 0.1667, 0.1667, 0.4291], ["Ga", 0.3333, 0.5, 0.4291], ["Ga", 0.5, 0.8333, 0.4291], ["Ga", 0.5, 0.3333, 0.4291], ["Ga", 0.6667, 0.6667, 0.4291], ["Ga", 0.8333, 1.0, 0.4291], ["Ga", 0.6667, 0.1667, 0.4291], ["Ga", 0.8333, 0.5, 0.4291], ["Ga", 0.0, 0.8333, 0.4291], ["Ga", 1.0, 0.3333, 0.4291], ["N", 0.0, 0.5, 0.4156], ["N", 0.1667, 0.8333, 0.4156], ["N", 0.0, 0.0, 0.4156], ["N", 0.1667, 0.3333, 0.4156], ["N", 0.3333, 0.6667, 0.4156], ["N", 0.3333, 0.1667, 0.4156], ["N", 0.5, 0.5, 0.4156], ["N", 0.6667, 0.8333, 0.4156], ["N", 0.5, 0.0, 0.4156], ["N", 0.6667, 0.3333, 0.4156], ["N", 0.8333, 0.6667, 0.4156], ["N", 0.8333, 0.1667, 0.4156], ["Ga", 0.0, 0.5, 0.3741], ["Ga", 0.1667, 0.8333, 0.3741], ["Ga", 0.0, 0.0, 0.3741], ["Ga", 0.1667, 0.3333, 0.3741], ["Ga", 0.3333, 0.6667, 0.3741], ["Ga", 0.3333, 0.1667, 0.3741], ["Ga", 0.5, 0.5, 0.3741], ["Ga", 0.6667, 0.8333, 0.3741], ["Ga", 0.5, 0.0, 0.3741], ["Ga", 0.6667, 0.3333, 0.3741], ["Ga", 0.8333, 0.6667, 0.3741], ["Ga", 0.8333, 0.1667, 0.3741], ["N", 0.1667, 0.6667, 0.3606], ["N", 0.3333, 1.0, 0.3606], ["N", 0.1667, 0.1667, 0.3606], ["N", 0.3333, 0.5, 0.3606], ["N", 0.5, 0.8333, 0.3606], ["N", 0.5, 0.3333, 0.3606], ["N", 0.6667, 0.6667, 0.3606], ["N", 0.8333, 1.0, 0.3606], ["N", 0.6667, 0.1667, 0.3606], ["N", 0.8333, 0.5, 0.3606], ["N", 0.0, 0.8333, 0.3606], ["N", 1.0, 0.3333, 0.3606], ["H", 0.3333, 1.0, 0.339], ["H", 0.1667, 0.1667, 0.339], ["H", 0.3333, 0.5, 0.339], ["H", 0.5, 0.8333, 0.339], ["H", 0.6667, 0.6667, 0.339], ["H", 0.6667, 0.1667, 0.339], ["H", 0.8333, 0.5, 0.339], ["H", 0.0, 0.8333, 0.339], ["H", 1.0, 0.3333, 0.339], ["Ga", 0.9944, 0.5006, 0.007], ["Ga", 0.1659, 0.8383, 0.0008], ["Ga", 0.9974, 0.9997, 0.9978], ["Ga", 0.1689, 0.335, 0.0073], ["Ga", 0.3229, 0.6613, 0.999], ["Ga", 0.334, 0.1688, 0.0009], ["Ga", 0.5068, 0.501, 0.9991], ["Ga", 0.6641, 0.8353, 0.0003], ["Ga", 0.4974, 0.9998, 0.0002], ["Ga", 0.6609, 0.3319, 0.0006], ["Ga", 0.8368, 0.6712, 0.9981], ["Ga", 0.8294, 0.1652, 0.0], ["N", 0.162, 0.6682, 0.0136], ["N", 0.3322, 0.0008, 0.0148], ["N", 0.1634, 0.1656, 0.0133], ["N", 0.3367, 0.5017, 0.0135], ["N", 0.4908, 0.8288, 0.0131], ["N", 0.4967, 0.3342, 0.0145], ["N", 0.6703, 0.6699, 0.0132], ["N", 0.8334, 0.0015, 0.0136], ["N", 0.6644, 0.166, 0.0138], ["N", 0.8291, 0.5008, 0.014], ["N", 1.0, 0.8366, 0.0134], ["N", 0.0, 0.335, 0.0136], ["Ga", 0.1682, 0.669, 0.0558], ["Ga", 0.3339, 0.0002, 0.0554], ["Ga", 0.166, 0.1638, 0.0556], ["Ga", 0.3366, 0.5024, 0.0556], ["Ga", 0.4994, 0.8334, 0.0546], ["Ga", 0.4994, 0.3336, 0.0553], ["Ga", 0.6677, 0.6675, 0.0545], ["Ga", 0.8336, 0.9996, 0.0547], ["Ga", 0.6658, 0.1662, 0.055], ["Ga", 0.8307, 0.5006, 0.0558], ["Ga", 0.9995, 0.8336, 0.0546], ["Ga", 0.9984, 0.3319, 0.0566], ["N", 0.0, 0.5, 0.0685], ["N", 0.1667, 0.8333, 0.0685], ["N", 0.0, 0.0, 0.0685], ["N", 0.1667, 0.3333, 0.0685], ["N", 0.3333, 0.6667, 0.0685], ["N", 0.3333, 0.1667, 0.0685], ["N", 0.5, 0.5, 0.0685], ["N", 0.6667, 0.8333, 0.0685], ["N", 0.5, 0.0, 0.0685], ["N", 0.6667, 0.3333, 0.0685], ["N", 0.8333, 0.6667, 0.0685], ["N", 0.8333, 0.1667, 0.0685], ["Ga", 0.0, 0.5, 0.11], ["Ga", 0.1667, 0.8333, 0.11], ["Ga", 0.0, 0.0, 0.11], ["Ga", 0.1667, 0.3333, 0.11], ["Ga", 0.3333, 0.6667, 0.11], ["Ga", 0.3333, 0.1667, 0.11], ["Ga", 0.5, 0.5, 0.11], ["Ga", 0.6667, 0.8333, 0.11], ["Ga", 0.5, 0.0, 0.11], ["Ga", 0.6667, 0.3333, 0.11], ["Ga", 0.8333, 0.6667, 0.11], ["Ga", 0.8333, 0.1667, 0.11], ["N", 0.1667, 0.6667, 0.1235], ["N", 0.3333, 1.0, 0.1235], ["N", 0.1667, 0.1667, 0.1235], ["N", 0.3333, 0.5, 0.1235], ["N", 0.5, 0.8333, 0.1235], ["N", 0.5, 0.3333, 0.1235], ["N", 0.6667, 0.6667, 0.1235], ["N", 0.8333, 1.0, 0.1235], ["N", 0.6667, 0.1667, 0.1235], ["N", 0.8333, 0.5, 0.1235], ["N", 0.0, 0.8333, 0.1235], ["N", 1.0, 0.3333, 0.1235], ["Ga", 0.1667, 0.6667, 0.165], ["Ga", 0.3333, 1.0, 0.165], ["Ga", 0.1667, 0.1667, 0.165], ["Ga", 0.3333, 0.5, 0.165], ["Ga", 0.5, 0.8333, 0.165], ["Ga", 0.5, 0.3333, 0.165], ["Ga", 0.6667, 0.6667, 0.165], ["Ga", 0.8333, 1.0, 0.165], ["Ga", 0.6667, 0.1667, 0.165], ["Ga", 0.8333, 0.5, 0.165], ["Ga", 0.0, 0.8333, 0.165], ["Ga", 1.0, 0.3333, 0.165], ["N", 0.0, 0.5, 0.1785], ["N", 0.1667, 0.8333, 0.1785], ["N", 0.0, 0.0, 0.1785], ["N", 0.1667, 0.3333, 0.1785], ["N", 0.3333, 0.6667, 0.1785], ["N", 0.3333, 0.1667, 0.1785], ["N", 0.5, 0.5, 0.1785], ["N", 0.6667, 0.8333, 0.1785], ["N", 0.5, 0.0, 0.1785], ["N", 0.6667, 0.3333, 0.1785], ["N", 0.8333, 0.6667, 0.1785], ["N", 0.8333, 0.1667, 0.1785], ["Ga", 0.0, 0.5, 0.22], ["Ga", 0.1667, 0.8333, 0.22], ["Ga", 0.0, 0.0, 0.22], ["Ga", 0.1667, 0.3333, 0.22], ["Ga", 0.3333, 0.6667, 0.22], ["Ga", 0.3333, 0.1667, 0.22], ["Ga", 0.5, 0.5, 0.22], ["Ga", 0.6667, 0.8333, 0.22], ["Ga", 0.5, 0.0, 0.22], ["Ga", 0.6667, 0.3333, 0.22], ["Ga", 0.8333, 0.6667, 0.22], ["Ga", 0.8333, 0.1667, 0.22], ["N", 0.1667, 0.6667, 0.2335], ["N", 0.3333, 1.0, 0.2335], ["N", 0.1667, 0.1667, 0.2335], ["N", 0.3333, 0.5, 0.2335], ["N", 0.5, 0.8333, 0.2335], ["N", 0.5, 0.3333, 0.2335], ["N", 0.6667, 0.6667, 0.2335], ["N", 0.8333, 1.0, 0.2335], ["N", 0.6667, 0.1667, 0.2335], ["N", 0.8333, 0.5, 0.2335], ["N", 0.0, 0.8333, 0.2335], ["N", 1.0, 0.3333, 0.2335], ["H", 0.3333, 1.0, 0.2551], ["H", 0.1667, 0.1667, 0.2551], ["H", 0.3333, 0.5, 0.2551], ["H", 0.5, 0.8333, 0.2551], ["H", 0.6667, 0.6667, 0.2551], ["H", 0.6667, 0.1667, 0.2551], ["H", 0.8333, 0.5, 0.2551], ["H", 0.0, 0.8333, 0.2551], ["H", 1.0, 0.3333, 0.2551], ["Y", 0.4193, 0.8985, 0.8929], ["N", 0.703, 0.5549, 0.6891], ["O", 0.378, 0.1937, 0.6313], ["Y", 0.0891, 0.0547, 0.7043], ["Y", 0.1331, 0.5305, 0.8477], ["Y", 0.8352, 0.8396, 0.7724], ["Y", 0.4946, 0.1703, 0.8204], ["O", 0.4467, 0.5244, 0.7311], ["O", 0.1184, 0.3369, 0.7567], ["O", 0.6377, 0.0451, 0.8179], ["Y", 0.8811, 0.5552, 0.801], ["N", 0.6053, 0.8105, 0.7687], ["O", 0.4746, 0.015, 0.9611], ["O", 0.0497, 0.9202, 0.7967], ["Y", 0.6554, 0.0001, 0.6638], ["O", 0.2797, 0.6141, 0.9614], ["O", 0.8138, 0.9319, 0.8432], ["Y", 0.2127, 0.4375, 0.7153], ["O", 0.6772, 0.8553, 0.6925], ["N", 0.263, 0.651, 0.7343], ["Y", 0.5948, 0.0053, 0.7727], ["Y", 0.861, 0.237, 0.8138], ["O", 0.9639, 0.8996, 0.6639], ["Y", 0.0359, 0.0294, 0.8356], ["O", 0.1103, 0.7142, 0.8965], ["O", 0.1848, 0.9282, 0.7337], ["Si", 0.3315, 0.0129, 0.9511], ["Y", 0.7282, 0.3986, 0.8646], ["O", 0.5289, 0.5201, 0.9607], ["N", 0.2928, 0.7089, 0.8195], ["Y", 0.5015, 0.7422, 0.8193], ["O", 0.3366, 0.6305, 0.6324], ["O", 0.473, 0.0618, 0.8634], ["Si", 0.444, 0.6409, 0.8811], ["O", 0.2164, 0.9954, 0.6756], ["Y", 0.7325, 0.738, 0.6619], ["O", 0.8241, 0.2696, 0.8594], ["O", 0.6517, 0.3431, 0.963], ["O", 0.6414, 0.4229, 0.739], ["O", 0.9978, 0.1437, 0.7974], ["O", 0.7342, 0.6369, 0.7951], ["Y", 0.7176, 0.0437, 0.8649], ["Y", 0.7545, 0.7619, 0.8754], ["O", 0.419, 0.8642, 0.6853], ["O", 0.4043, 0.2852, 0.7909], ["O", 0.2189, 0.2417, 0.8911], ["O", 0.7963, 0.23, 0.683], ["Si", 0.3524, 0.4948, 0.6432], ["O", 0.0077, 0.8641, 0.8724], ["N", 0.5509, 0.7997, 0.867], ["O", 0.5392, 0.5948, 0.9003], ["O", 0.3717, 0.0096, 0.7876], ["O", 0.3215, 0.0073, 0.9167], ["Y", 0.3833, 0.1901, 0.8851], ["Si", 0.9877, 0.7038, 0.8735], ["O", 0.3878, 0.5259, 0.7995], ["Y", 0.0889, 0.7018, 0.7312], ["O", 0.3476, 0.6681, 0.9048], ["O", 0.1903, 0.8636, 0.9612], ["O", 0.9989, 0.4857, 0.6335], ["Y", 0.8485, 0.4997, 0.6631], ["Y", 0.7605, 0.2661, 0.7257], ["Y", 0.4852, 0.6673, 0.9416], ["O", 0.512, 0.3475, 0.8507], ["O", 0.3516, 0.532, 0.8566], ["Y", 0.9987, 0.3002, 0.6591], ["O", 0.8347, 0.1768, 0.9619], ["Y", 0.1067, 0.5485, 0.9248], ["O", 0.3213, 0.1443, 0.9626], ["Si", 0.5134, 0.1969, 0.6447], ["Si", 0.7679, 0.5571, 0.7213], ["O", 0.5618, 0.0808, 0.7324], ["Y", 0.3296, 0.3488, 0.8312], ["Y", 0.479, 0.3872, 0.7], ["O", 0.2067, 0.3577, 0.6319], ["O", 0.2668, 0.1153, 0.8387], ["Y", 0.707, 0.2308, 0.9339], ["O", 0.0783, 0.6753, 0.7771], ["O", 0.4981, 0.5147, 0.631], ["O", 0.8504, 0.7042, 0.7387], ["O", 0.645, 0.8489, 0.9623], ["N", 0.8246, 0.6048, 0.8879], ["O", 0.0497, 0.7219, 0.6804], ["O", 0.6617, 0.3307, 0.6329], ["Y", 0.5323, 0.4983, 0.772], ["O", 0.6018, 0.3132, 0.9044], ["O", 0.832, 0.6467, 0.6334], ["Y", 0.2128, 0.5615, 0.7797], ["O", 0.3116, 0.1989, 0.7231], ["O", 0.8064, 0.8228, 0.9174], ["O", 0.3674, 0.4926, 0.6771], ["O", 0.8703, 0.6732, 0.96], ["O", 0.8387, 0.1374, 0.6324], ["O", 0.1022, 0.4096, 0.8927], ["Y", 0.8227, 0.0093, 0.935], ["Y", 0.3789, 0.0241, 0.7068], ["N", 0.8281, 0.1809, 0.7626], ["O", 0.6386, 0.0223, 0.9099], ["Y", 0.7004, 0.5136, 0.9314], ["O", 0.1526, 0.8243, 0.633], ["O", 0.9912, 0.9932, 0.9591], ["O", 0.1037, 0.4966, 0.6844], ["O", 0.0284, 0.4451, 0.8079], ["O", 0.9364, 0.126, 0.8943], ["O", 0.0845, 0.233, 0.6924], ["O", 0.8891, 0.4418, 0.9299], ["Si", 0.0872, 0.861, 0.661], ["O", 0.7215, 0.345, 0.8132], ["Y", 0.5006, 0.7484, 0.7237], ["Y", 0.003, 0.84, 0.9307], ["Y", 0.1929, 0.8337, 0.811], ["O", 0.883, 0.5026, 0.7175], ["O", 0.9998, 0.0572, 0.7473], ["Y", 0.2399, 0.0933, 0.7674], ["Y", 0.2298, 0.6931, 0.6645], ["Si", 0.085, 0.2588, 0.8833], ["O", 0.5165, 0.0536, 0.6342], ["Si", 0.9831, 0.1819, 0.7642], ["N", 0.0024, 0.6439, 0.8414], ["O", 0.0901, 0.2645, 0.8477], ["O", 0.6592, 0.8449, 0.6333], ["O", 0.5141, 0.2143, 0.6788]]}, "structure_after_r2scan": {"lattice_angstrom": [[9.567, 5.524, 0.0], [-9.567, 5.524, 0.0], [0.0, 0.0, 47.225]], "sites_fractional": [["Ga", 0.0, 0.4963, 0.5953], ["Ga", 0.1683, 0.8335, 0.5947], ["Ga", 0.999, 0.9995, 0.5878], ["Ga", 0.1723, 0.3376, 0.5931], ["Ga", 0.3354, 0.666, 0.5936], ["Ga", 0.3404, 0.1705, 0.5942], ["Ga", 0.5061, 0.5021, 0.5925], ["Ga", 0.6664, 0.8335, 0.5957], ["Ga", 0.5035, 0.007, 0.5953], ["Ga", 0.6724, 0.3368, 0.5939], ["Ga", 0.8345, 0.6626, 0.5957], ["Ga", 0.8346, 0.1639, 0.595], ["N", 0.1678, 0.6662, 0.5814], ["N", 0.3342, 0.0001, 0.581], ["N", 0.1701, 0.1672, 0.5814], ["N", 0.3377, 0.5022, 0.5791], ["N", 0.5001, 0.8373, 0.5818], ["N", 0.505, 0.3359, 0.5796], ["N", 0.6721, 0.6704, 0.5807], ["N", 0.8322, 0.997, 0.5796], ["N", 0.6707, 0.1686, 0.5805], ["N", 0.8371, 0.5005, 0.5802], ["N", 0.0012, 0.8326, 0.581], ["N", 0.0028, 0.3307, 0.5806], ["Ga", 0.1665, 0.6659, 0.5398], ["Ga", 0.3339, 0.9998, 0.5396], ["Ga", 0.1688, 0.1683, 0.5388], ["Ga", 0.3342, 0.5008, 0.5386], ["Ga", 0.5001, 0.8344, 0.5399], ["Ga", 0.5014, 0.3342, 0.5389], ["Ga", 0.6679, 0.6677, 0.5397], ["Ga", 0.8313, 0.9996, 0.5385], ["Ga", 0.6671, 0.1671, 0.5395], ["Ga", 0.8336, 0.4998, 0.5394], ["Ga", 0.9997, 0.8311, 0.539], ["Ga", 0.9998, 0.3331, 0.5396], ["N", 0.0, 0.5, 0.5256], ["N", 0.1667, 0.8333, 0.5256], ["N", 0.0, 0.0, 0.5256], ["N", 0.1667, 0.3333, 0.5256], ["N", 0.3333, 0.6667, 0.5256], ["N", 0.3333, 0.1667, 0.5256], ["N", 0.5, 0.5, 0.5256], ["N", 0.6667, 0.8333, 0.5256], ["N", 0.5, 0.0, 0.5256], ["N", 0.6667, 0.3333, 0.5256], ["N", 0.8333, 0.6667, 0.5256], ["N", 0.8333, 0.1667, 0.5256], ["Ga", 0.0, 0.5, 0.4841], ["Ga", 0.1667, 0.8333, 0.4841], ["Ga", 0.0, 0.0, 0.4841], ["Ga", 0.1667, 0.3333, 0.4841], ["Ga", 0.3333, 0.6667, 0.4841], ["Ga", 0.3333, 0.1667, 0.4841], ["Ga", 0.5, 0.5, 0.4841], ["Ga", 0.6667, 0.8333, 0.4841], ["Ga", 0.5, 0.0, 0.4841], ["Ga", 0.6667, 0.3333, 0.4841], ["Ga", 0.8333, 0.6667, 0.4841], ["Ga", 0.8333, 0.1667, 0.4841], ["N", 0.1667, 0.6667, 0.4706], ["N", 0.3333, 1.0, 0.4706], ["N", 0.1667, 0.1667, 0.4706], ["N", 0.3333, 0.5, 0.4706], ["N", 0.5, 0.8333, 0.4706], ["N", 0.5, 0.3333, 0.4706], ["N", 0.6667, 0.6667, 0.4706], ["N", 0.8333, 1.0, 0.4706], ["N", 0.6667, 0.1667, 0.4706], ["N", 0.8333, 0.5, 0.4706], ["N", 0.0, 0.8333, 0.4706], ["N", 1.0, 0.3333, 0.4706], ["Ga", 0.1667, 0.6667, 0.4291], ["Ga", 0.3333, 1.0, 0.4291], ["Ga", 0.1667, 0.1667, 0.4291], ["Ga", 0.3333, 0.5, 0.4291], ["Ga", 0.5, 0.8333, 0.4291], ["Ga", 0.5, 0.3333, 0.4291], ["Ga", 0.6667, 0.6667, 0.4291], ["Ga", 0.8333, 1.0, 0.4291], ["Ga", 0.6667, 0.1667, 0.4291], ["Ga", 0.8333, 0.5, 0.4291], ["Ga", 0.0, 0.8333, 0.4291], ["Ga", 1.0, 0.3333, 0.4291], ["N", 0.0, 0.5, 0.4156], ["N", 0.1667, 0.8333, 0.4156], ["N", 0.0, 0.0, 0.4156], ["N", 0.1667, 0.3333, 0.4156], ["N", 0.3333, 0.6667, 0.4156], ["N", 0.3333, 0.1667, 0.4156], ["N", 0.5, 0.5, 0.4156], ["N", 0.6667, 0.8333, 0.4156], ["N", 0.5, 0.0, 0.4156], ["N", 0.6667, 0.3333, 0.4156], ["N", 0.8333, 0.6667, 0.4156], ["N", 0.8333, 0.1667, 0.4156], ["Ga", 0.0, 0.5, 0.3741], ["Ga", 0.1667, 0.8333, 0.3741], ["Ga", 0.0, 0.0, 0.3741], ["Ga", 0.1667, 0.3333, 0.3741], ["Ga", 0.3333, 0.6667, 0.3741], ["Ga", 0.3333, 0.1667, 0.3741], ["Ga", 0.5, 0.5, 0.3741], ["Ga", 0.6667, 0.8333, 0.3741], ["Ga", 0.5, 0.0, 0.3741], ["Ga", 0.6667, 0.3333, 0.3741], ["Ga", 0.8333, 0.6667, 0.3741], ["Ga", 0.8333, 0.1667, 0.3741], ["N", 0.1667, 0.6667, 0.3606], ["N", 0.3333, 1.0, 0.3606], ["N", 0.1667, 0.1667, 0.3606], ["N", 0.3333, 0.5, 0.3606], ["N", 0.5, 0.8333, 0.3606], ["N", 0.5, 0.3333, 0.3606], ["N", 0.6667, 0.6667, 0.3606], ["N", 0.8333, 1.0, 0.3606], ["N", 0.6667, 0.1667, 0.3606], ["N", 0.8333, 0.5, 0.3606], ["N", 0.0, 0.8333, 0.3606], ["N", 1.0, 0.3333, 0.3606], ["H", 0.3333, 1.0, 0.339], ["H", 0.1667, 0.1667, 0.339], ["H", 0.3333, 0.5, 0.339], ["H", 0.5, 0.8333, 0.339], ["H", 0.6667, 0.6667, 0.339], ["H", 0.6667, 0.1667, 0.339], ["H", 0.8333, 0.5, 0.339], ["H", 0.0, 0.8333, 0.339], ["H", 1.0, 0.3333, 0.339], ["Ga", 0.9875, 0.4951, 0.9962], ["Ga", 0.1623, 0.8338, 0.0002], ["Ga", 0.9957, 0.9969, 0.9977], ["Ga", 0.1643, 0.3334, 0.0067], ["Ga", 0.3221, 0.6621, 0.9999], ["Ga", 0.3318, 0.1663, 0.0009], ["Ga", 0.5012, 0.4997, 0.9995], ["Ga", 0.6653, 0.8361, 0.001], ["Ga", 0.4938, 0.9964, 0.9994], ["Ga", 0.6599, 0.3314, 0.9989], ["Ga", 0.8299, 0.6657, 0.9982], ["Ga", 0.8272, 0.1639, 0.0006], ["N", 0.1546, 0.6615, 0.0121], ["N", 0.3286, 0.9973, 0.0147], ["N", 0.1621, 0.1648, 0.0133], ["N", 0.3327, 0.4998, 0.0139], ["N", 0.4913, 0.8289, 0.0134], ["N", 0.496, 0.3331, 0.014], ["N", 0.6661, 0.6678, 0.0136], ["N", 0.8339, 0.0015, 0.0141], ["N", 0.6599, 0.164, 0.0134], ["N", 0.8287, 0.4978, 0.0126], ["N", 0.9963, 0.8323, 0.0131], ["N", 0.9969, 0.3356, 0.0127], ["Ga", 0.1641, 0.6657, 0.0542], ["Ga", 0.3332, 0.9993, 0.0552], ["Ga", 0.1658, 0.1642, 0.0553], ["Ga", 0.3356, 0.5017, 0.0556], ["Ga", 0.4992, 0.8335, 0.0546], ["Ga", 0.5001, 0.3336, 0.0548], ["Ga", 0.6675, 0.6671, 0.0546], ["Ga", 0.8339, 0.9999, 0.0548], ["Ga", 0.6647, 0.1662, 0.0545], ["Ga", 0.833, 0.5001, 0.0541], ["Ga", 0.999, 0.8329, 0.0543], ["Ga", 0.9978, 0.3344, 0.0552], ["N", 0.0, 0.5, 0.0685], ["N", 0.1667, 0.8333, 0.0685], ["N", 0.0, 0.0, 0.0685], ["N", 0.1667, 0.3333, 0.0685], ["N", 0.3333, 0.6667, 0.0685], ["N", 0.3333, 0.1667, 0.0685], ["N", 0.5, 0.5, 0.0685], ["N", 0.6667, 0.8333, 0.0685], ["N", 0.5, 0.0, 0.0685], ["N", 0.6667, 0.3333, 0.0685], ["N", 0.8333, 0.6667, 0.0685], ["N", 0.8333, 0.1667, 0.0685], ["Ga", 0.0, 0.5, 0.11], ["Ga", 0.1667, 0.8333, 0.11], ["Ga", 0.0, 0.0, 0.11], ["Ga", 0.1667, 0.3333, 0.11], ["Ga", 0.3333, 0.6667, 0.11], ["Ga", 0.3333, 0.1667, 0.11], ["Ga", 0.5, 0.5, 0.11], ["Ga", 0.6667, 0.8333, 0.11], ["Ga", 0.5, 0.0, 0.11], ["Ga", 0.6667, 0.3333, 0.11], ["Ga", 0.8333, 0.6667, 0.11], ["Ga", 0.8333, 0.1667, 0.11], ["N", 0.1667, 0.6667, 0.1235], ["N", 0.3333, 1.0, 0.1235], ["N", 0.1667, 0.1667, 0.1235], ["N", 0.3333, 0.5, 0.1235], ["N", 0.5, 0.8333, 0.1235], ["N", 0.5, 0.3333, 0.1235], ["N", 0.6667, 0.6667, 0.1235], ["N", 0.8333, 1.0, 0.1235], ["N", 0.6667, 0.1667, 0.1235], ["N", 0.8333, 0.5, 0.1235], ["N", 0.0, 0.8333, 0.1235], ["N", 1.0, 0.3333, 0.1235], ["Ga", 0.1667, 0.6667, 0.165], ["Ga", 0.3333, 1.0, 0.165], ["Ga", 0.1667, 0.1667, 0.165], ["Ga", 0.3333, 0.5, 0.165], ["Ga", 0.5, 0.8333, 0.165], ["Ga", 0.5, 0.3333, 0.165], ["Ga", 0.6667, 0.6667, 0.165], ["Ga", 0.8333, 1.0, 0.165], ["Ga", 0.6667, 0.1667, 0.165], ["Ga", 0.8333, 0.5, 0.165], ["Ga", 0.0, 0.8333, 0.165], ["Ga", 1.0, 0.3333, 0.165], ["N", 0.0, 0.5, 0.1785], ["N", 0.1667, 0.8333, 0.1785], ["N", 0.0, 0.0, 0.1785], ["N", 0.1667, 0.3333, 0.1785], ["N", 0.3333, 0.6667, 0.1785], ["N", 0.3333, 0.1667, 0.1785], ["N", 0.5, 0.5, 0.1785], ["N", 0.6667, 0.8333, 0.1785], ["N", 0.5, 0.0, 0.1785], ["N", 0.6667, 0.3333, 0.1785], ["N", 0.8333, 0.6667, 0.1785], ["N", 0.8333, 0.1667, 0.1785], ["Ga", 0.0, 0.5, 0.22], ["Ga", 0.1667, 0.8333, 0.22], ["Ga", 0.0, 0.0, 0.22], ["Ga", 0.1667, 0.3333, 0.22], ["Ga", 0.3333, 0.6667, 0.22], ["Ga", 0.3333, 0.1667, 0.22], ["Ga", 0.5, 0.5, 0.22], ["Ga", 0.6667, 0.8333, 0.22], ["Ga", 0.5, 0.0, 0.22], ["Ga", 0.6667, 0.3333, 0.22], ["Ga", 0.8333, 0.6667, 0.22], ["Ga", 0.8333, 0.1667, 0.22], ["N", 0.1667, 0.6667, 0.2335], ["N", 0.3333, 1.0, 0.2335], ["N", 0.1667, 0.1667, 0.2335], ["N", 0.3333, 0.5, 0.2335], ["N", 0.5, 0.8333, 0.2335], ["N", 0.5, 0.3333, 0.2335], ["N", 0.6667, 0.6667, 0.2335], ["N", 0.8333, 1.0, 0.2335], ["N", 0.6667, 0.1667, 0.2335], ["N", 0.8333, 0.5, 0.2335], ["N", 0.0, 0.8333, 0.2335], ["N", 1.0, 0.3333, 0.2335], ["H", 0.3333, 1.0, 0.2551], ["H", 0.1667, 0.1667, 0.2551], ["H", 0.3333, 0.5, 0.2551], ["H", 0.5, 0.8333, 0.2551], ["H", 0.6667, 0.6667, 0.2551], ["H", 0.6667, 0.1667, 0.2551], ["H", 0.8333, 0.5, 0.2551], ["H", 0.0, 0.8333, 0.2551], ["H", 1.0, 0.3333, 0.2551], ["Y", 0.4401, 0.9185, 0.8959], ["N", 0.7046, 0.5534, 0.6898], ["O", 0.3777, 0.1908, 0.6318], ["Y", 0.0953, 0.0542, 0.7049], ["Y", 0.1291, 0.5257, 0.848], ["Y", 0.8345, 0.8384, 0.7731], ["Y", 0.4974, 0.1731, 0.821], ["O", 0.4424, 0.5231, 0.7317], ["O", 0.1161, 0.341, 0.7559], ["O", 0.6395, 0.0519, 0.8188], ["Y", 0.8809, 0.5548, 0.8004], ["N", 0.6048, 0.8081, 0.7696], ["O", 0.4564, 0.9897, 0.9607], ["O", 0.0484, 0.9208, 0.7979], ["Y", 0.6562, 0.9963, 0.6648], ["O", 0.2956, 0.6286, 0.9618], ["O", 0.8271, 0.9523, 0.8446], ["Y", 0.2107, 0.437, 0.7152], ["O", 0.6828, 0.8534, 0.6933], ["N", 0.263, 0.6585, 0.7312], ["Y", 0.596, 0.0042, 0.774], ["Y", 0.8636, 0.2394, 0.8137], ["O", 0.9704, 0.8988, 0.6644], ["Y", 0.0445, 0.0381, 0.836], ["O", 0.1133, 0.7205, 0.8969], ["O", 0.1842, 0.9311, 0.7344], ["Si", 0.3234, 0.0056, 0.9505], ["Y", 0.7391, 0.4126, 0.8631], ["O", 0.5125, 0.5166, 0.9611], ["N", 0.2877, 0.7084, 0.8201], ["Y", 0.4948, 0.741, 0.8203], ["O", 0.3324, 0.6335, 0.6331], ["O", 0.4837, 0.0701, 0.8645], ["Si", 0.4535, 0.6511, 0.8818], ["O", 0.2229, 0.9909, 0.6768], ["Y", 0.7379, 0.7383, 0.6629], ["O", 0.8345, 0.2826, 0.8601], ["O", 0.6527, 0.34, 0.9609], ["O", 0.6375, 0.4254, 0.7401], ["O", 0.0185, 0.1595, 0.7983], ["O", 0.7344, 0.6375, 0.7962], ["Y", 0.7252, 0.0549, 0.8655], ["Y", 0.7612, 0.7686, 0.8734], ["O", 0.4347, 0.8727, 0.6868], ["O", 0.4036, 0.2874, 0.7919], ["O", 0.2342, 0.2594, 0.8928], ["O", 0.7966, 0.2164, 0.6845], ["Si", 0.3512, 0.4989, 0.6435], ["O", 0.0078, 0.859, 0.8686], ["N", 0.5633, 0.8079, 0.8676], ["O", 0.5421, 0.5973, 0.9014], ["O", 0.368, 0.01, 0.7892], ["O", 0.322, 0.0108, 0.9163], ["Y", 0.3909, 0.1965, 0.8852], ["Si", 0.9877, 0.7012, 0.8744], ["O", 0.3838, 0.527, 0.7998], ["Y", 0.0852, 0.706, 0.7322], ["O", 0.3624, 0.6847, 0.9056], ["O", 0.1782, 0.8575, 0.9602], ["O", 0.9863, 0.47, 0.633], ["Y", 0.8562, 0.5013, 0.6641], ["Y", 0.7674, 0.2624, 0.7267], ["Y", 0.4953, 0.6816, 0.9424], ["O", 0.5195, 0.3569, 0.8511], ["O", 0.3601, 0.5435, 0.8572], ["Y", 0.997, 0.2931, 0.6596], ["O", 0.8288, 0.1733, 0.9628], ["Y", 0.1397, 0.5772, 0.9264], ["O", 0.3225, 0.1406, 0.9628], ["Si", 0.5138, 0.1947, 0.6454], ["Si", 0.7667, 0.5544, 0.7223], ["O", 0.5662, 0.0882, 0.7349], ["Y", 0.3342, 0.3555, 0.8321], ["Y", 0.4793, 0.3884, 0.7009], ["O", 0.2066, 0.3604, 0.6322], ["O", 0.2743, 0.1237, 0.8411], ["Y", 0.7498, 0.2646, 0.9326], ["O", 0.0815, 0.6793, 0.7777], ["O", 0.4945, 0.5143, 0.6311], ["O", 0.8508, 0.7023, 0.7398], ["O", 0.6578, 0.855, 0.9631], ["N", 0.8326, 0.6113, 0.8927], ["O", 0.0535, 0.7192, 0.6809], ["O", 0.6608, 0.3292, 0.6334], ["Y", 0.5304, 0.4996, 0.7727], ["O", 0.618, 0.3218, 0.9039], ["O", 0.8346, 0.6453, 0.6338], ["Y", 0.2134, 0.5656, 0.7794], ["O", 0.317, 0.1996, 0.724], ["O", 0.8092, 0.837, 0.9145], ["O", 0.3685, 0.5042, 0.6775], ["O", 0.8374, 0.6628, 0.9596], ["O", 0.8385, 0.133, 0.6321], ["O", 0.1107, 0.4238, 0.8946], ["Y", 0.8338, 0.0182, 0.9352], ["Y", 0.3849, 0.0272, 0.7088], ["N", 0.8302, 0.1741, 0.7641], ["O", 0.6564, 0.0441, 0.911], ["Y", 0.6661, 0.5077, 0.9302], ["O", 0.1566, 0.8226, 0.6335], ["O", 0.9889, 0.9854, 0.9594], ["O", 0.0925, 0.4873, 0.6843], ["O", 0.0306, 0.4467, 0.8071], ["O", 0.9502, 0.1452, 0.8967], ["O", 0.0965, 0.234, 0.6918], ["O", 0.9482, 0.4645, 0.9486], ["Si", 0.0935, 0.8595, 0.6616], ["O", 0.7243, 0.3458, 0.8131], ["Y", 0.5049, 0.7491, 0.7241], ["Y", 0.9821, 0.8168, 0.9309], ["Y", 0.1918, 0.8359, 0.8122], ["O", 0.8813, 0.4991, 0.7193], ["O", 0.0072, 0.0606, 0.7484], ["Y", 0.2391, 0.0956, 0.7683], ["Y", 0.2409, 0.6933, 0.67], ["Si", 0.0984, 0.2739, 0.8853], ["O", 0.5175, 0.052, 0.6345], ["Si", 0.9897, 0.1845, 0.7651], ["N", 0.9826, 0.6222, 0.8433], ["O", 0.1015, 0.2783, 0.8497], ["O", 0.6596, 0.8396, 0.6338], ["O", 0.5156, 0.2127, 0.6794]]}, "definitions": "The barrier for holes is the channel's valence edge less the insulator's, and that for electrons is the insulator's conduction edge less the channel's. By our own rule, the glass's valence edge passes over one filled level for every 20 anions, which in oxides usually puts it 0.2 to 0.7 eV under the highest, and with nitrogen can put it further. Its conduction edge passes over up to as many empty levels that are spread over fewer than ten atoms.", "run_times": ["r²SCAN and HSE06 on the channel's crystal (4 atoms): 11 s on 16 vCPUs (Intel Xeon).", "melt, quench and vibrations of the glass with PET-MAD, 6 runs (101 atoms): 1,606 to 2,241 s each on 4 vCPUs (AMD EPYC).", "r²SCAN relaxation of the glass in the DFT code, 6 runs (101 atoms): 169 to 1,424 s each on 16 vCPUs (Intel Xeon).", "levels of the glass in the DFT code, once with HSE06 and twice with dielectric-dependent PBE0, 6 runs (101 atoms): 273 to 439 s each on 16 vCPUs (Intel Xeon).", "melt and quench of the insulator on the channel with PET-MAD, 10 runs (290 atoms): 866 to 1,976 s each on 16 vCPUs (AMD EPYC, Intel Xeon).", "r²SCAN relaxation of the stack in the DFT code, 10 runs (380 atoms): 335 to 1,634 s each on 16 vCPUs (Intel Xeon)."]}